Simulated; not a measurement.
{"formula": "Sc4CoNi2Pt", "space_group": "R-3m", "property": "magnetic ground state among collinear orders", "method": {"name": "r²SCAN", "program": "dft", "known_error": "On metals of V to Ni other than oxides and halides in our tests, it told rightly whether a magnet has a net moment or is an antiferromagnet in 82 of 96, made strong magnets' net moments 14% too large on average, and gave moments to 13 of 22 that have no magnetic order. Its competing phases and elements may have used any of our builds. Put on one zero, their energies agreed within 0.13 meV per atom in nine of ten, but about one magnetic run in fifty ended in another state."}, "notes": ["The moments are spins alone, and a site's is that within a sphere whose radius is about 0.4 of its atom's shortest bond.", "A label such as Sc1 counts that element's sites, in the structure's order.", "The values with spin–orbit coupling rest on a further run, with no atom moved and the spins started along c. All the others leave it out.", "r²SCAN puts the magnetic metals Cr, Fe and Co too low in energy beside many of their compounds, so one that has been made can seem unstable, most of all where that element is among its competing phases.", "Plain r²SCAN's moments in the antiferromagnetic metals that we tested were about right where the measured ones are large, but 1 to 2 μB too high where those are about 2 μB or less. Plain r²SCAN also gives moments, small or large, to many metals that have no magnetic order."], "caution": "Some of these results are doubtful; see the notes after them.", "values": {"magnetic_order": "antiferromagnetic", "kind_of_order_is_decided_in_this_method": true, "net_moment_μB_per_formula_unit": 0.0, "site_moments_μB": {"Sc1": [0.08, -0.08], "Sc2": [0.14, -0.14], "Co": [1.42, -1.42], "Ni": [0.49, -0.49]}, "with_spin_orbit": {"sizes_of_spin_moments_μB": {"Co": 1.43, "Ni": 0.5}}, "without_it_on_the_same_k_points": {"sizes_of_spin_moments_μB": {"Co": 1.43, "Ni": 0.49}}, "list_of_orders": [{"order": "the ground state's order (spins opposed in none of the Co–Co pairs at 4.51 Å and all at 7.81 Å)", "energy_meV_per_magnetic_atom": -96}, {"order": "spins opposed in 2/3 of the Co–Co pairs at 4.51 Å and 1/3 at 7.81 Å", "energy_meV_per_magnetic_atom": -37}, {"order": "parallel spins", "energy_meV_per_magnetic_atom": 0}, {"order": "spins opposed in 2/3 of the Co–Co pairs at 4.51 Å and 2/3 at 7.81 Å", "energy_meV_per_magnetic_atom": 35}]}, "structure": {"cell": {"a": 4.509, "c": 22.136}, "sites": [["Sc", "6c", 0, 0, 0.1225], ["Sc", "6c", 0, 0, 0.3727], ["Co", "3a", 0, 0, 0], ["Ni", "6c", 0, 0, 0.2508], ["Pt", "3b", 0, 0, 0.5]], "relaxed_in": "r²SCAN", "starting_structure": "a calculated one from the Alexandria database"}, "ground_state": {"method": "r²SCAN", "program": "dft", "energy_above_hull_meV_per_atom": 10}, "notes_on_the_results": {"notes": ["By their coarse meshes of k-points, the list's energies can be several meV off.", "Spins are parallel out to 4.51 Å, and opposed in half of the Co–Co pairs at 7.82 Å and in half at 9.02 Å. The spins form alternating (001) layers, 7.4 Å apart.", "This is the lowest state found from five collinear starts. The list's distances and energies, per Co, are from rougher runs with fewer k-points, on the structure relaxed from parallel spins. With the two compared states relaxed and with the full k-points, this state lies 95 meV per Co below parallel spins. The list leaves out the state without moments, which lies at +203."]}}